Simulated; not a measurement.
{"formula": "ZrSi2", "space_group": "Cmcm", "property": "the elastic constants, and the bulk, shear and Young's moduli", "method": {"name": "small strains, starting from the crystal as relaxed in BLYP", "program": "our DFT code", "run_in": "BLYP", "as_run": ["Our DFT code strained the relaxed crystal, in BLYP."], "in_general": "The cell is strained slightly along each independent direction, its atoms are relaxed, and the elastic constants are read from the stresses, in the ground state's own method and magnetic order. The moduli are Hill's means for a dense polycrystal at 0 K. They say how a perfect crystal gives at first, and nothing of when it yields or breaks. Our DFT code, VASP or ABINIT gives the forces and stresses, and our own scripts fit the constants to them. Outside our DFT code they also relax the atoms, and they correct VASP's stress for its cutoff."}, "notes": ["Our DFT code strained the relaxed crystal, in BLYP."], "values": {"bulk_modulus_in_GPa": 108, "shear_modulus_in_GPa": 78, "Young's_modulus_in_GPa": 189}, "structure": {"cell": {"a": 3.756, "b": 15.31, "c": 3.71}, "sites": [["Zr", "4c", 0, 0.1076, 0.25], ["Si", "4c", 0, 0.4488, 0.25], ["Si", "4c", 0, 0.7496, 0.25]], "relaxed_in": "BLYP", "starting_structure": "a measured one from the Crystallography Open Database"}, "notes_on_the_results": {"notes": ["Elastic constants in GPa (atoms relaxed under strains of about 2%, x along a and y in the plane of a and b): C₁₁ = 202, C₁₂ = 62.4, C₁₃ = 65.2, C₂₂ = 162, C₂₃ = 59.9, C₃₃ = 241, C₄₄ = 81.4, C₅₅ = 92.0, C₆₆ = 83.5.", "A polycrystal, by Hill's mean: bulk modulus 108 GPa, shear modulus 78.1 GPa, Young's modulus 189 GPa, Poisson's ratio 0.21."]}, "run_times": {"this_calculation": ["Our DFT code, BLYP relaxation in a fixed cell for the elastic constants, 6 runs (6 atoms, 18×18×18 k-mesh): from 45 s to 2.1 min (both of those: 5 steps) on 16 vCPUs, summing to 8.0 min."]}}